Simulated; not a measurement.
{"formula": "Bi3Ga5O12", "space_group": "Ia-3d", "property": "relaxed structure and formation energy", "method": {"name": "r²SCAN", "program": "dft", "known_error": "On oxides and halides in our tests, it missed measured formation enthalpies by 0.07 eV per atom and volumes by 1% on average. Its competing phases and elements may have used any of our builds. Put on one zero, their energies agreed within 0.13 meV per atom in nine of ten, but about one magnetic run in fifty ended in another state."}, "notes": ["A learned potential took the relaxation's first steps, and DFT finished it. No distortion of lower symmetry was looked for, except any that an order of spins or orbitals brings, so the crystal may be unstable against one.", "The values with spin–orbit coupling rest on a further run, with no atom moved. All the others leave it out. In our tests on four compounds of Pb, formation energies lay 0.12 eV per atom below measured enthalpies on average without the coupling, and 0.03 below with it.", "The hull is built from a list of measured and predicted phases of these elements, in the same method. Most of those were relaxed by a learned potential and then loosely by DFT, which in a few left the potential's cell as it was.", "Without spin–orbit coupling, which lowers free atoms of Tl, Pb, Bi and Po, the cohesive energy is too high.", "A label such as Ga1 counts that element's sites, in the structure's order.", "The formation energy is relative to rhombohedral Bi, α-Ga and O₂ molecules.", "Our list of phases has no other structure of this formula, so none was compared.", "With spin–orbit coupling a gap in r²SCAN is usually too narrow, so it needn't be nearer the real one than the gap without."], "caution": "Some of these results are doubtful; see the notes after them.", "structure": {"cell": {"a": 12.534}, "sites": [["Bi", "24c", 0.125, 0, 0.25], ["Ga", "16a", 0, 0, 0], ["Ga", "24d", 0.375, 0, 0.25], ["O", "96h", 0.0311, 0.0514, 0.6478]], "relaxed_in": "r²SCAN", "before_relaxation": {"source": "a calculated one from the Alexandria database", "space_group": "Ia-3d", "cell": {"a": 12.671}, "sites": [["Bi", "24c", 0.125, 0, 0.25], ["Ga", "16a", 0, 0, 0], ["Ga", "24d", 0.375, 0, 0.25], ["O", "96h", 0.0305, 0.052, 0.6483]]}}, "values": {"formation_energy_eV_per_atom": -1.781, "energy_above_hull_meV_per_atom": 25, "cohesive_energy_eV_per_atom": 4.54, "band_gap_eV": 3.65, "gap_is_direct": false, "least_direct_gap_eV": 3.8, "density_g_per_cm3": 7.88, "volume_Å3_per_atom": 12.31, "magnetic_order": "none", "formation_energy_with_spin_orbit_eV_per_atom": -1.701, "band_gap_with_spin_orbit_eV": 3.06, "least_direct_gap_with_spin_orbit_eV": 3.22, "dimensions_of_bonding": 3, "is_polar": false, "nearest_neighbours_Å": {"Ga–O": 1.86, "Bi–O": 2.43}, "neighbours": {"Bi": "8 O (4 at 2.43 and 4 at 2.54 Å)", "Ga1": "6 O at 2.00 Å [GaO₆ octahedron, angles 87 to 93°]", "Ga2": "4 O at 1.86 Å [GaO₄ tetrahedron, angles 101 to 114°]", "O": "2 Ga at 1.86 and 2.00 Å (131° apart) and 2 Bi at 2.43 and 2.54 Å"}, "shortest_distances_of_other_pairs_Å": {"Bi–Ga": 3.13, "Ga–Ga": 3.5, "Bi–Bi": 3.84}, "lowest_mixture_of_other_formulas": [{"formula": "Bi2Ga4O9", "space_group": "Pbam", "share_of_atoms": 0.938, "formation_energy_eV_per_atom": -1.841, "structure_is_from": "the Materials Project"}, {"formula": "Bi2O3", "space_group": "P2_1/c", "share_of_atoms": 0.062, "formation_energy_eV_per_atom": -1.284, "structure_is_from": "the Materials Project"}], "energy_above_that_mixture_meV_per_atom": 25}, "notes_on_the_results": {"notes": ["Through its 8 O, Bi shares edges with 4 Bi and 6 Ga, and corners with 4 Ga. Through its 6 O, Ga1 shares edges with 6 Bi, and corners with 6 Ga (Ga–O–Ga 131°). Through its 4 O, Ga2 shares edges with 2 Bi, and corners with 4 Bi and 4 Ga (Ga–O–Ga 131°).", "No moments survive from a start with parallel spins.", "The band gap is indirect, from Γ to P. The least direct gap lies at a point near k = (0.36, 0.04, 0). Here k is in the reciprocal axes of the conventional cell.", "Its band edges weren't searched for again with spin–orbit coupling, so its gap with that may be too wide.", "Without spin–orbit coupling, a wide gap in r²SCAN of an oxide of Bi is typically within about 10% of the measured edge of absorption."]}, "run_times": {"relaxation_and_ground_state": ["The learned potential PET-MAD, first guess at the structure, which DFT may not use (80 atoms): 13 s on 4 vCPUs (AMD EPYC).", "r²SCAN single point, 2 runs (80 atoms): 19 s (3×3×3 k-mesh, spin-polarised) and 20 s (4×4×4 k-mesh) on 16 vCPUs (AMD EPYC).", "r²SCAN single point (80 atoms, 2×2×2 k-mesh): 22 s on 4 vCPUs (AMD EPYC).", "r²SCAN relaxation (80 atoms, 3×3×3 k-mesh, 4 steps): 18 s on 16 vCPUs (AMD EPYC).", "r²SCAN single point with band energies, 3 runs (80 atoms, 3×3×3 k-mesh): from 21 s (bands at 8 k-points) to 42 s (bands at 19 k-points) on 16 vCPUs (AMD EPYC), summing to 91 s.", "r²SCAN+SOC single point with band energies, 2 runs (80 atoms, 2×2×2 k-mesh, bands at 9 k-points): 75 to 91 s each on 16 vCPUs (AMD EPYC).", "Together these used 86 vCPU-minutes."]}}